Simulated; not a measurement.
{"material": "amorphous SiO₂/largely crystalline HfO₂ with an oxide layer of Tc", "family": "dipole layers between amorphous silica and largely crystalline hafnia", "design": {"dopant": "Tc", "codopant": null, "share": 50}, "added_cations_1e14_per_cm2": {"Tc": 7.26}, "method": "Learned potentials made this structure. NEP89 quenched the two films, and PET-MAD relaxed them, and then, with every mass set to 25 u, melted the middle of the stack at 5000 K, held it at 3200 K for 4.5 ps, cooled it to 1400 K in 9 ps and then to 100 K, and relaxed it. r²SCAN at 500 eV (PAW, Γ point, dipole correction) then relaxed it for up to 12 steps, towards 0.12 eV/Å. Atoms tagged 0 stayed where the potentials put them, and those tagged 2 moved as one body. The undoped stacks' and crystalline oxides' values were calculated beforehand in the DFT code, with the same PAW files. A threshold shift is the vacuum step of a blank, which is the same stack with a layer of HfO₂, less this stack's. In trials with Tc alone, no chain of bonds joined the silica to the hafnia in 8 of 11 cells. The shift of such a cell is that of two separate faces with the oxide between them, and not of a bonded gate stack.", "check_against_measurements": "This method missed its check: for six elements, differences between mean shifts were 0.32 V off, where 0.25 was allowed and predicting no change gives 0.44. That supports a large change's direction, and not its size. The other quantities are unchecked. No measured shift was compared for Tc.", "limits": "There is no silicon channel, gate metal or fixed charge, and the layer was put at the interface by hand. The potentials have no explicit long-range electrostatics. PET-MAD's energies favour large dipoles more than r²SCAN's do, so it probably exaggerates differences between layers. The slab's free faces can set its gap. The melt's height is fixed by an assumed volume for each oxide, which the added thickness mostly repeats.", "note": "This is one small glass. Its step scatters from glass to glass by 0.6 to 1.2 V, depending on the layer, so only the mean of many is a prediction. A state's shares are as the DFT code divides it among the atoms, and another division would give other shares.", "zero_of_the_shifts": "The blank only adds HfO₂ to HfO₂, which should shift nothing, yet its vacuum step lies 0.26 ± 0.05 V from that of the stack with no layer, for an unknown cause. So the zero of these shifts is unsure by about that much, and those from the blank were mostly more negative than the measured ones.", "r2SCAN": {"vacuum_step_hafnia_less_silica_eV": -1.621, "slab_gap_eV": 1.233, "highest_filled_state_shares": {"Si": 0.0, "O": 0.95, "Hf": 0.05, "Tc": 0.0}, "lowest_empty_state_shares": {"Si": 0.0, "O": 0.47, "Hf": 0.03, "Tc": 0.5}, "threshold_shift_V": 0.005, "largest_force_left_eV_per_angstrom": 0.321, "dopants": {"Tc": {"effective_coordination_number": 3.94, "oxygen_bond_angstrom": 1.72, "share_of_its_oxygens_on_Si": 0.0, "share_of_its_oxygens_on_Hf": 0.53}}, "Si_O_Si_bridges": 48, "oxygens_on_one_Si": 0, "O_O_bonds": 0}, "structure_from_the_learned_potentials": {"cell_angstrom": [10.5, 10.5, 32.0], "elements": "Si O Si O O O O O O Si O O O O Si Si O Si O Si O O O O Si O Si Si O O Si O O Si Si Si O O O Si O Si O O O Si Si Si Si O O O O O O O O O O O Si Si O O Si O O Si O O O O Hf O O O O O O O O O O O Hf Hf Hf O Hf O O O O O Hf Hf O O Hf O Hf O O O Hf O O O O Hf Hf O O Hf O O O O Hf Hf O O Hf Hf O O Hf O O Hf O O O Hf Hf O O O Hf O Hf O Hf O O O O O O O O O O O Tc O O O O Tc O O Tc O O O Tc O O O Tc Tc Tc O O O Tc O O O", "tags": "111010101100101011100001100001100000100110101101111001101110001000011100111121222112111212221112212122221211222122212111211211122111122112212222111111111111111111111111111111111111", "positions_angstrom": [[5.229, 9.545, 11.276], [10.176, 1.103, 10.072], [2.527, 8.902, 11.28], [9.895, 1.526, 6.011], [6.059, 2.788, 12.119], [2.95, 8.216, 5.289], [3.966, 8.858, 12.059], [3.954, 6.67, 8.714], [8.622, 2.302, 11.99], [9.748, 1.197, 11.664], [7.539, 0.433, 5.242], [5.524, 9.154, 5.214], [1.505, 7.663, 11.561], [8.316, 4.594, 7.654], [8.009, 9.308, 11.335], [4.426, 3.384, 8.537], [3.409, 2.048, 12.38], [7.231, 4.526, 8.835], [1.925, 2.203, 10.327], [0.412, 2.685, 6.554], [1.203, 8.597, 7.2], [1.874, 0.763, 8.178], [1.94, 2.366, 6.137], [7.471, 5.919, 9.66], [8.335, 6.135, 11.036], [10.326, 4.081, 5.989], [7.068, 9.426, 5.684], [8.041, 10.284, 8.284], [0.317, 2.795, 8.183], [5.382, 8.658, 9.906], [2.006, 1.471, 11.782], [9.375, 7.399, 7.234], [2.1, 6.208, 6.783], [9.219, 7.242, 5.617], [4.06, 9.236, 5.943], [2.875, 1.327, 6.988], [0.566, 1.7, 12.516], [3.12, 4.274, 8.208], [8.546, 5.795, 5.292], [7.484, 3.353, 11.544], [6.598, 9.528, 12.115], [1.636, 7.568, 6.01], [8.223, 7.708, 11.414], [5.764, 4.244, 8.183], [7.488, 3.339, 9.915], [4.748, 2.135, 11.41], [8.265, 1.59, 6.119], [4.15, 8.258, 8.937], [0.635, 6.887, 10.393], [4.503, 3.04, 10.103], [7.786, 9.95, 9.835], [0.289, 7.352, 5.084], [3.415, 0.221, 5.944], [9.955, 5.929, 10.936], [2.828, 8.84, 9.683], [9.588, 9.929, 7.948], [7.815, 4.898, 11.999], [4.947, 0.6, 10.909], [9.182, 10.203, 12.022], [7.849, 1.303, 7.698], [10.303, 8.498, 7.998], [2.657, 5.803, 8.258], [1.532, 5.992, 9.4], [7.112, 9.356, 7.316], [8.732, 4.411, 6.11], [4.313, 8.902, 7.494], [8.168, 8.371, 5.082], [0.919, 1.674, 9.174], [1.946, 10.351, 11.637], [10.453, 8.091, 9.541], [4.19, 2.051, 7.634], [7.878, 3.098, 5.618], [0.133, 4.948, 17.907], [10.375, 9.997, 18.366], [5.994, 1.527, 18.112], [9.026, 5.948, 21.128], [0.739, 4.187, 26.916], [3.986, 0.03, 16.723], [4.241, 4.187, 26.917], [0.74, 9.436, 26.917], [9.492, 1.778, 24.907], [4.168, 0.376, 23.263], [1.073, 8.449, 23.106], [7.74, 9.435, 26.916], [7.659, 5.806, 19.285], [2.335, 10.029, 22.518], [5.646, 7.692, 22.788], [4.242, 9.436, 26.917], [2.46, 6.822, 22.76], [5.991, 9.753, 25.097], [5.989, 1.78, 24.908], [9.492, 9.752, 25.096], [3.699, 8.417, 22.549], [2.425, 1.693, 21.477], [0.319, 4.895, 21.253], [2.49, 8.285, 26.488], [4.237, 6.995, 26.854], [4.319, 6.086, 23.248], [9.492, 3.036, 26.49], [6.054, 9.67, 21.76], [4.241, 5.62, 25.387], [7.743, 4.186, 26.918], [7.743, 6.994, 26.857], [4.242, 1.746, 26.864], [9.763, 7.501, 22.75], [2.49, 4.505, 25.098], [7.854, 0.47, 23.284], [7.439, 2.832, 22.868], [9.492, 4.5, 25.094], [5.991, 3.035, 26.49], [9.492, 8.285, 26.488], [6.023, 4.715, 21.713], [0.741, 6.994, 26.861], [4.242, 0.374, 25.391], [2.485, 7.031, 24.903], [4.648, 2.826, 22.532], [0.742, 1.745, 26.863], [7.836, 8.117, 22.818], [2.947, 8.801, 16.456], [7.614, 8.674, 20.738], [2.493, 1.783, 24.909], [1.212, 6.825, 21.035], [9.516, 1.619, 22.839], [2.491, 3.037, 26.492], [9.221, 0.478, 16.005], [8.029, 3.883, 20.347], [0.788, 8.362, 19.646], [5.992, 4.503, 25.099], [5.992, 7.029, 24.905], [5.983, 0.986, 22.649], [7.994, 5.565, 23.275], [0.651, 0.583, 23.211], [9.641, 8.68, 21.002], [7.742, 0.37, 25.39], [0.74, 5.622, 25.387], [9.037, 1.308, 20.832], [5.904, 1.591, 15.319], [7.741, 1.744, 26.859], [0.742, 0.373, 25.39], [0.584, 5.86, 23.254], [7.743, 5.62, 25.388], [9.494, 7.028, 24.905], [5.991, 8.286, 26.487], [2.492, 9.757, 25.1], [8.7, 4.993, 17.878], [3.721, 6.505, 20.053], [6.33, 1.787, 20.71], [1.927, 9.625, 20.696], [2.373, 4.54, 21.921], [0.207, 6.711, 18.551], [1.917, 7.33, 15.299], [9.912, 3.487, 22.337], [0.654, 4.016, 19.557], [9.808, 6.904, 14.365], [4.206, 6.142, 18.481], [8.415, 2.226, 18.322], [0.625, 2.001, 17.245], [0.582, 4.878, 15.875], [2.919, 5.27, 17.786], [7.737, 1.456, 19.647], [4.397, 8.287, 15.029], [6.31, 7.093, 21.029], [7.619, 4.352, 22.041], [3.947, 3.348, 19.902], [2.124, 8.482, 18.142], [7.579, 10.267, 19.313], [0.772, 6.15, 14.662], [5.76, 5.303, 18.642], [1.297, 5.421, 13.257], [1.367, 10.078, 15.949], [5.675, 0.625, 16.672], [0.129, 0.416, 16.904], [3.351, 3.129, 21.453], [7.861, 7.671, 19.021], [6.714, 9.816, 16.59], [6.588, 6.922, 13.801], [5.046, 6.718, 14.443], [4.041, 6.046, 13.262], [5.106, 5.661, 15.784], [4.471, 7.627, 17.64]]}, "structure_after_r2SCAN": {"cell_angstrom": [10.5, 10.5, 32.0], "elements": "Si O Si O O O O O O Si O O O O Si Si O Si O Si O O O O Si O Si Si O O Si O O Si Si Si O O O Si O Si O O O Si Si Si Si O O O O O O O O O O O Si Si O O Si O O Si O O O O Hf O O O O O O O O O O O Hf Hf Hf O Hf O O O O O Hf Hf O O Hf O Hf O O O Hf O O O O Hf Hf O O Hf O O O O Hf Hf O O Hf Hf O O Hf O O Hf O O O Hf Hf O O O Hf O Hf O Hf O O O O O O O O O O O Tc O O O O Tc O O Tc O O O Tc O O O Tc Tc Tc O O O Tc O O O", "tags": "111010101100101011100001100001100000100110101101111001101110001000011100111121222112111212221112212122221211222122212111211211122111122112212222111111111111111111111111111111111111", "positions_angstrom": [[5.22, 9.538, 11.27], [10.175, 1.09, 10.07], [2.52, 8.89, 11.274], [9.895, 1.526, 6.011], [6.053, 2.773, 12.114], [2.95, 8.216, 5.289], [3.957, 8.85, 12.056], [3.954, 6.67, 8.714], [8.617, 2.291, 11.976], [9.741, 1.182, 11.655], [7.539, 0.433, 5.242], [5.524, 9.154, 5.214], [1.51, 7.636, 11.564], [8.316, 4.594, 7.654], [7.997, 9.299, 11.333], [4.426, 3.384, 8.537], [3.4, 2.036, 12.376], [7.23, 4.523, 8.829], [1.916, 2.194, 10.328], [0.412, 2.685, 6.554], [1.203, 8.597, 7.2], [1.874, 0.763, 8.178], [1.94, 2.366, 6.137], [7.469, 5.914, 9.656], [8.329, 6.123, 11.031], [10.326, 4.081, 5.989], [7.068, 9.426, 5.684], [8.041, 10.284, 8.284], [0.317, 2.795, 8.183], [5.378, 8.653, 9.904], [1.998, 1.459, 11.776], [9.375, 7.399, 7.234], [2.1, 6.208, 6.783], [9.219, 7.242, 5.617], [4.06, 9.236, 5.943], [2.875, 1.327, 6.988], [0.556, 1.68, 12.516], [3.12, 4.274, 8.208], [8.546, 5.795, 5.292], [7.473, 3.337, 11.526], [6.585, 9.504, 12.116], [1.636, 7.568, 6.01], [8.208, 7.696, 11.416], [5.764, 4.244, 8.183], [7.482, 3.328, 9.902], [4.737, 2.128, 11.406], [8.265, 1.59, 6.119], [4.148, 8.254, 8.934], [0.633, 6.88, 10.385], [4.494, 3.031, 10.101], [7.778, 9.95, 9.838], [0.289, 7.352, 5.084], [3.415, 0.221, 5.944], [9.951, 5.922, 10.932], [2.824, 8.833, 9.682], [9.588, 9.929, 7.948], [7.8, 4.881, 11.982], [4.941, 0.592, 10.907], [9.171, 10.192, 12.026], [7.849, 1.303, 7.698], [10.303, 8.498, 7.998], [2.657, 5.803, 8.258], [1.527, 5.986, 9.394], [7.112, 9.356, 7.316], [8.732, 4.411, 6.11], [4.313, 8.902, 7.494], [8.168, 8.371, 5.082], [0.916, 1.67, 9.17], [1.933, 10.337, 11.632], [10.455, 8.092, 9.543], [4.19, 2.051, 7.634], [7.878, 3.098, 5.618], [0.347, 3.943, 17.57], [10.23, 9.295, 18.095], [5.831, 0.771, 17.866], [8.804, 4.937, 20.763], [0.51, 3.324, 26.66], [3.827, -0.749, 16.621], [4.012, 3.324, 26.66], [0.511, 8.573, 26.661], [9.263, 0.914, 24.651], [3.954, -0.474, 23.0], [0.805, 7.594, 22.858], [7.512, 8.572, 26.66], [7.693, 4.644, 18.714], [2.092, 9.188, 22.268], [5.382, 6.906, 22.572], [4.013, 8.572, 26.66], [2.243, 5.967, 22.532], [5.762, 8.89, 24.841], [5.76, 0.916, 24.651], [9.263, 8.889, 24.84], [3.427, 7.578, 22.302], [2.222, 0.802, 21.203], [0.176, 4.023, 20.951], [2.261, 7.422, 26.231], [4.008, 6.132, 26.598], [4.082, 5.235, 22.999], [9.263, 2.173, 26.233], [5.864, 8.809, 21.512], [4.012, 4.757, 25.13], [7.514, 3.323, 26.661], [7.514, 6.131, 26.601], [4.013, 0.882, 26.608], [9.544, 6.624, 22.504], [2.262, 3.641, 24.842], [7.63, -0.39, 23.046], [7.276, 1.968, 22.522], [9.263, 3.637, 24.838], [5.762, 2.172, 26.234], [9.263, 7.421, 26.232], [5.885, 3.908, 21.384], [0.512, 6.131, 26.605], [4.013, -0.49, 25.135], [2.256, 6.168, 24.647], [4.468, 1.964, 22.192], [0.513, 0.882, 26.606], [7.605, 7.186, 22.512], [2.777, 8.043, 16.254], [7.337, 7.629, 20.43], [2.264, 0.92, 24.653], [1.075, 5.944, 20.768], [9.276, 0.773, 22.595], [2.262, 2.174, 26.235], [9.148, -0.17, 15.741], [7.78, 2.924, 19.954], [0.602, 7.444, 19.388], [5.763, 3.64, 24.843], [5.763, 6.165, 24.649], [5.772, 0.111, 22.378], [7.86, 4.646, 22.978], [0.41, -0.264, 22.957], [9.391, 7.674, 20.674], [7.513, -0.493, 25.133], [0.512, 4.759, 25.131], [8.827, 0.317, 20.562], [5.437, 1.036, 15.098], [7.512, 0.881, 26.603], [0.514, -0.49, 25.134], [0.362, 4.974, 22.971], [7.514, 4.756, 25.131], [9.265, 6.165, 24.649], [5.762, 7.422, 26.231], [2.263, 8.893, 24.844], [8.893, 3.936, 17.412], [3.604, 5.374, 19.617], [6.145, 0.835, 20.408], [1.654, 8.739, 20.467], [2.216, 3.642, 21.665], [0.245, 5.707, 18.267], [1.703, 6.634, 15.124], [9.72, 2.591, 21.967], [0.67, 3.103, 19.324], [9.787, 5.925, 13.922], [4.093, 5.088, 18.046], [8.238, 1.222, 18.057], [0.499, 1.371, 17.068], [0.68, 4.019, 15.462], [2.834, 4.16, 17.331], [7.546, 0.446, 19.378], [4.236, 7.614, 14.809], [5.89, 6.287, 20.827], [7.469, 3.505, 21.676], [3.743, 2.431, 19.58], [1.935, 7.732, 17.917], [7.336, 9.271, 19.0], [0.802, 5.349, 14.319], [5.698, 4.328, 18.119], [1.573, 4.836, 12.929], [1.263, 9.436, 15.758], [5.45, -0.043, 16.389], [0.018, -0.231, 16.688], [3.151, 2.233, 21.132], [7.632, 6.546, 18.762], [6.562, 9.237, 16.118], [6.814, 6.731, 14.023], [5.21, 6.246, 14.177], [4.615, 5.745, 12.676], [5.083, 4.965, 15.3], [4.191, 6.632, 17.288]]}, "run_times": ["melt and quench of 2 cells with the learned potential PET-MAD, 64 runs (180 atoms): 2,883 to 8,793 s each on 4 vCPUs (AMD EPYC, Intel Xeon).", "r²SCAN relaxation, 114 runs (180 atoms): 167 to 1,161 s each on 16 vCPUs (AMD EPYC, Intel Xeon).", "HSE06 single point, 4 runs (180 atoms): 916 to 1,909 s each on 16 vCPUs (AMD EPYC, Intel Xeon).", "r²SCAN relaxation (180 atoms): 895 s on 16 vCPUs (AMD EPYC)."]}